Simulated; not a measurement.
{"formula": "Ba6AuP2N", "space_group": "P2_1/c", "property": "plasma frequency and Fermi velocity", "method": {"name": "r²SCAN+rVV10", "program": "The DFT code and BoltzTraP2 26.3.1", "known_error": "In our tests on 28 metals, its plasma frequencies missed the measured ones by 13% in the median and were mostly too high, most of all in the magnets Fe and FeSn, at 1.7 and 2.6 times the measured."}, "notes": ["BoltzTraP2 interpolated the bands from 1801 irreducible k-points. The sums over the Fermi surface are at 300 K, without spin–orbit coupling. The plasma frequency is Drude's, unscreened. All electrons are taken to have one mean free path λ, which isn't calculated. Correlations that make electrons heavier are left out."], "caution": "Some of these results are doubtful; see the notes after them.", "structure": {"cell": {"a": 7.584, "b": 8.354, "c": 12.709, "beta": 122.48}, "sites": [["Ba", "4e", 0.139, 0.1684, 0.4371], ["Ba", "4e", 0.2704, 0.7078, 0.4206], ["Ba", "4e", 0.4305, 0.0654, 0.2757], ["Au", "2a", 0, 0, 0], ["P", "4e", 0.1876, 0.1006, 0.7378], ["N", "2d", 0.5, 0, 0.5]], "relaxed_in": "r²SCAN+rVV10", "starting_structure": "a calculated one from the Alexandria database"}, "values": {"plasma_frequency_eV": 0.69, "rms_fermi_velocity_1e5_m_per_s": 2.03, "resistivity_times_mean_free_path_1e-16_ohm_m2": 218, "lowest_plasma_frequency_eV": 0.38, "highest_plasma_frequency_eV": 1.01, "resistivity_times_mean_free_path_along_best_axis_1e-16_ohm_m2": 109, "resistivity_times_mean_free_path_along_worst_axis_1e-16_ohm_m2": 596}, "ground_state": {"method": "r²SCAN+rVV10", "program": "dft", "energy_above_hull_meV_per_atom": 79, "magnetic_order": "none"}, "notes_on_the_results": {"notes": ["The plasma frequency is 1.01 eV at 3° from the normal to the bc plane, 0.53 along b and 0.38 at 3° from c, with a root mean square of 0.69. On their own k-mesh, these sums have 0.15 states per eV and atom at the Fermi level.", "The resistivity times λ is 109 × 10⁻¹⁶ Ω m² at 3° from the normal to the bc plane, 346 along b and 596 at 3° from c, with a harmonic mean of 218.", "In this method it has few carriers, whose number rests on a slight overlap of the bands, so these figures are only rough.", "The remaining notes are on the crystal's structure and ground state.", "The ground state's bands, in r²SCAN+rVV10, touch or overlap only slightly, and that functional can close a real gap."]}, "run_times": {"this_property": ["r²SCAN+rVV10 single point with band energies, 10 runs (20 atoms, 72 k-points): from 15 s (bands at 39 k-points) to 3.3 min (bands at 901 k-points) on 16 vCPUs, summing to 14 min.", "BoltzTraP2, band interpolation and Boltzmann transport, 5 runs (20 atoms, 7 bands): from 2 s (39 irreducible k-points) to 14 s (1,801 irreducible k-points) on 4 vCPUs (AMD EPYC), summing to 23 s.", "Together these used 3.7 vCPU-hours."]}}